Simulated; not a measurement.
{"formula": "ZrV2Ru5B2", "space_group": "P4/mbm", "property": "Mössbauer parameters", "of": {"nucleus": "99Ru"}, "method": {"name": "r²SCAN", "program": "dft", "known_error": "In our tests its isomer shifts missed 11 measured ones by 0.06 mm/s on average, of a range of 1.9."}, "notes": ["The parameters are for atoms at rest. Velocities are for the γ ray of 89.4 keV. The coupling is eQVzz, for the excited level's tabulated quadrupole moment Q of +231 mb (Stone, IAEA, INDC(NDS)-0833, 2021). A site's number counts its element's sites in the structure's order.", "The hyperfine field rests on the calculated magnetic order, leaves out its orbital and dipolar parts, which can be as large, and isn't given as a value. In our tests on two oxides, with parallel spins, it was 0.9 and 2.9 times the measured one.", "The isomer shift is against Ru metal, from the density at the nucleus by a straight line that is fitted to the measured shifts of 11 sites. Four of those are complex ions, which we calculated in salts of our own choice. We haven't compared this nucleus's calculated couplings with measured ones.", "The gradients are those of the magnetic state, whose order, uneven filling of the orbitals or slight distortion can give a site a gradient or an asymmetry that the structure's symmetry forbids.", "A range runs over a site's atoms, which the magnetic state makes differ.", "The remaining notes are on the crystal's structure and ground state.", "r²SCAN can give a metal moments that are too large, or that the real one lacks, and can choose the wrong order."], "caution": "The crystal's structure or ground state is in some doubt; see the notes after the results.", "values": {"sites": {"Ru1": {"isomer_shift_mm_per_s": -0.12, "quadrupole_coupling_mm_per_s": -0.49, "Vzz_1e21_V_per_m2": -6.37, "asymmetry": 0.48, "Vzz_axis": "at right angles to c", "contact_hyperfine_field_T": null}, "Ru2": {"isomer_shift_mm_per_s": -0.14, "quadrupole_coupling_mm_per_s": -0.11, "Vzz_1e21_V_per_m2": {"from": -1.56, "to": -1.4}, "asymmetry": {"from": 0.4, "to": 0.48}, "Vzz_axis": "at right angles to c", "contact_hyperfine_field_T": null}}, "mean_isomer_shift_mm_per_s": -0.14}, "structure": {"cell": {"a": 9.303, "c": 2.991}, "sites": [["Zr", "2a", 0, 0, 0], ["V", "4g", 0.1768, 0.6768, 0], ["Ru", "2c", 0, 0.5, 0.5], ["Ru", "8j", 0.076, 0.2199, 0.5], ["B", "4g", 0.3785, 0.8785, 0]], "relaxed_in": "r²SCAN", "starting_structure": "a guess, made by putting other elements into a known structure and scaling its cell"}, "ground_state": {"method": "r²SCAN", "program": "dft", "energy_above_hull_meV_per_atom": 228, "magnetic_order": "antiferromagnetic", "kind_of_order_is_decided_in_this_method": false}, "notes_on_the_results": {"notes": ["At Ru1 the calculation gives a contact hyperfine field of zero.", "At Ru2 the calculation gives a contact hyperfine field of size 0.2 to 3.5 T.", "By Löwdin's projections, Ru1's d orbitals hold 7.24 electrons, and dxy + dx²−y² − (dxz + dyz)/2 − dz² is +0.12, with z along the axis of Vzz; Ru2's d orbitals hold 7.32 electrons, and dxy + dx²−y² − (dxz + dyz)/2 − dz² is −0.07, with z along the axis of Vzz. These counts move charge from anions to cations, so they compare only between sites with like neighbours, and to about 0.03 electron. A positive imbalance makes Vzz more positive, but uneven p orbitals, which aren't counted, often outweigh it.", "The remaining notes are on the crystal's structure and ground state.", "The magnetic order is undecided, since the lowest states are too close to rank with confidence."]}, "run_times": {"this_property": ["r²SCAN single point with electric field gradients, 2 runs (20 atoms, spin-polarised): 3.4 min (352 k-points) and 4.9 min (700 k-points) on 16 vCPUs (Intel Xeon).", "r²SCAN single point (20 atoms, 352 k-points, spin-polarised): 3.8 min on 16 vCPUs (Intel Xeon).", "Together these used 3.2 vCPU-hours."]}}